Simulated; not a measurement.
{"formula": "CsCaHfF7", "space_group": "Cmcm", "property": "refractive index and optical absorption", "method": {"name": "r²SCAN by independent particles, moved to HSE06's gap, without excitons, local fields, phonons or spin–orbit coupling", "program": "dft", "known_error": "In our tests on 54 crystals with direct gaps over 1.2 eV, it missed the refractive index measured below the gap by 3% on average, while Abbe numbers were about a quarter too high, and absorption near the edge was often only half the measured."}, "notes": ["The onsets rest on HSE06's gap, which is too narrow in such halides, and leave out excitons, which lower a real edge and so take back part of that error. In our tests on five, that gap lay from 1.5 eV under the measured edge of absorption to 0.3 above it.", "Coordinates of k are in the reciprocal axes of the conventional cell.", "The remaining notes are on the crystal's structure and ground state.", "The gap of a halide in r²SCAN is typically 25 to 35% too narrow, by our tests."], "values": {"refractive_index_at_long_wavelengths": 1.48, "electronic_permittivity": 2.2, "refractive_index_at_589_nm": 1.49, "refractive_index_at_589_nm_by_polarisation": {"along a": 1.5, "along b": 1.49, "along c": 1.49}, "birefringence_at_long_wavelengths": 0.008, "birefringence_at_589_nm": 0.008, "abbe_number": 93, "onset_of_direct_absorption_at_1_per_μm_eV": 9.27, "onset_above_band_gap_eV": 0.36, "onset_of_direct_absorption_at_10_per_μm_eV": 9.89, "direct_absorption_at_589_nm_per_μm": 0, "efficiency_of_an_ideal_solar_cell_0.5_μm_thick_by_direct_absorption_percent": 0.0}, "structure": {"cell": {"a": 6.869, "b": 11.378, "c": 8.607}, "sites": [["Cs", "4a", 0, 0, 0], ["Ca", "4c", 0, 0.3102, 0.25], ["Hf", "4c", 0, 0.692, 0.25], ["F", "4c", 0, 0.5121, 0.25], ["F", "8f", 0, 0.3016, 0.5155], ["F", "8g", 0.1752, 0.8429, 0.25], ["F", "8g", 0.2078, 0.1441, 0.25]], "relaxed_in": "r²SCAN", "starting_structure": "a guess, made by putting other elements into another crystal's structure, and relaxing or resizing it with learned potentials"}, "ground_state": {"method": "r²SCAN", "program": "dft", "energy_above_hull_meV_per_atom": 0, "magnetic_order": "none"}, "notes_on_the_results": {"notes": ["Every transition is moved up by 1.37 eV, which makes the least direct gap 8.99 eV, as in HSE06. The band gap in HSE06 is 8.91 eV, and without phonons nothing is absorbed between the two.", "The transition across r²SCAN's least direct gap, at the zone-boundary point k = (0, 1, 0), is forbidden or nearly so: its Kane energy 2|p|²/m is under 0.01 eV. The first transition at that point whose mean Kane energy is 1 eV or more lies 1.27 eV higher.", "Some polarisation reaches 1 per μm at 9.25 eV, and at 9.53 eV all of them do, a spread of 0.29 eV. By axis, it is first reached at 9.27 eV along a, 9.25 eV along b and 9.53 eV along c.", "Up to 16 eV, the mean ε₂, smoothed by 0.1 eV, has peaks of 1.7 at 10.1 eV, 2.0 at 10.6 eV, 3.4 at 12.6 eV and 2.4 at 15.2 eV."]}, "run_times": {"this_property": ["HSE06 single point with band energies (20 atoms, 3×3×3 k-mesh, bands at 5 k-points): 12 s on 16 vCPUs (AMD EPYC).", "r²SCAN single point with independent-particle optics (20 atoms, 60 k-points, 30-point k-mesh for the optics, 198 bands, k·p interpolation between the k-points): 4.0 min on 4 vCPUs (Intel Xeon).", "r²SCAN single point with independent-particle optics (20 atoms, 60 k-points, 1 k-point for the optics, 75 empty bands): 40 s on 4 vCPUs (Intel Xeon).", "Together these used 22 vCPU-minutes."]}}